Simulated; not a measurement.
{"fragment": "COOH", "formula": "CHO2", "face": "TaSi₂(10-12)", "about": "Part of a network of reactions for the thermal atomic layer deposition of TaSi2 on itself. The slab was cut from the crystal at rev-vdW-DF2's lattice (a = 4.800, c = 6.586 Å), and is 7.6 Å thick, with its lowest 52% of atoms held and Si outermost. In rev-vdW-DF2 it had the lowest surface energy of 24 endings of 6 low-index faces that aren't polar, each in its smallest cell, at chemical potentials midway between those of the film's equilibria with its two neighbouring solids. In rev-vdW-DF2's tests of this slab with Cl, CO and an adatom, a finer k-mesh than the energies' moved an energy of adsorption by up to 0.009 eV (0.6%), a wider cell (where the site was the same) by 0.01 eV (0.7%), and more held layers by 0.06 eV (3.8%), where the percentages are of those energies' mean size.", "method": "Plane-wave PAW DFT. rev-vdW-DF2 made the structures and vibrations, from starts that learned potentials proposed, and r²SCAN+rVV10, optB88-vdW and RPBE are single points on those structures. optB88-vdW is close kin to rev-vdW-DF2, so their agreement shows little, and RPBE has no dispersion, so it binds large fragments too weakly. A star marks what is adsorbed. Each fragment is alone in its cell on a clean face, where a film that grows is crowded and rough. Energies are electronic, with no zero-point energy unless they say so. The slab is Ta27Si60, with its lowest 45 atoms held, in a cell of 1.53 nm² by 25 Å, with a dipole correction. Its k-mesh is 2×2 shifted for structures and 3×3 shifted for energies, which are extrapolated from a Gaussian smearing of 0.2 eV. Each energy had a search for lower electronic states. rev-vdW-DF2's also tested for a magnet, and the other methods have spin only where it found one. Free molecules and solids were relaxed in rev-vdW-DF2 too, in cells and meshes of their own, and each method has one cutoff for them and the slab. Atoms count as bonded within 1.22 times the sum of their covalent radii plus 0.1 Å, and hollows of different stacking aren't told apart. Wavenumbers are with the slab held still, so by the reduced mass the stretch of a bond to one of its atoms is too low, by up to about half where that atom is much the lighter.", "search": "The learned potential PET-MAD relaxed 112 starts, which were made by docking it at random sites. It then tried 64 changes to the lowest. Another learned potential relaxed 144 more starts. DFT relaxed 5 of the proposed structures.", "known_errors": ["Against 9 binding energies of H, O and small molecules on Ru, Rh and Ir, derived from measurements, the mean absolute error was 0.33 eV (29% of the mean size) in rev-vdW-DF2, 0.49 (43%) in r²SCAN+rVV10, 0.33 (29%) in optB88-vdW and 0.29 (25%) in RPBE. In rev-vdW-DF2, all of them were too strong. RPBE's error is mostly that of NH₃ and two alkanes, which it binds too weakly or not at all. In rev-vdW-DF2, 7 differences between them of over 0.2 eV (0.61 on average) were 25% off, and 100% had the right sign. So rev-vdW-DF2 missed our pass mark (0.2 eV and 25%, with differences under 50% off and 85% right in sign). Trends between faces are barely tested. No measured case had a halogen, a precursor or a large ligand, or was on Mo or a compound.", "A random 75 early fragments were searched again, about three times as hard and from another seed. In rev-vdW-DF2 that found a state over 0.1 eV lower (3% of a mean formation energy) in 6 of them, by at most 0.8 eV. The larger ones among them had had about 50 to 65 starts on PET-MAD, where later ones have 112."], "first_starts_that_became_something_else_on_PET-MAD": {"CO* + OH*": 12, "CO2* + H*": 1}, "formation_energy_eV": {"reaction": "2 H2O(g) + CH4(g) → COOH* + 3.5 H2(g)", "rev-vdW-DF2": 1.12, "r²SCAN+rVV10": 1.27, "optB88-vdW": 1.04, "RPBE": 2.01, "range": "0.97 eV, 71% of their mean size (0.23 eV without RPBE)", "signs": "agree"}, "in_rev-vdW-DF2": {"bonded": "O to 1 Si; C to 1 Ta", "bonds_to_the_slab_Å": {"O1–Si(s)": [1.75], "C2–Ta(s)": [2.23]}, "own_bonds_Å": {"O1–C2": 1.32, "C2–O3": 1.33, "O3–H4": 0.98}, "bader_charge_e": -0.9, "bader_charges_e": {"O1": -1.32, "C2": 0.95, "O3": -1.09, "H4": 0.57}, "work_function_eV": {"clean": 4.94, "with_it": 4.93}, "d_band_centre_of_the_bonded_atoms_when_clean_eV": 0.61, "largest_move_of_a_slab_atom_Å": 0.23, "poses_and_their_eV_above_it_on_the_structures_mesh": [["O to 1 Si; C to 1 Ta", 0.0], ["O to 1 Si; C to 1 Ta", 0.13], ["O to 1 Ta; C to 1 Si", 0.19], ["O to 1 Ta; C to 1 Ta", 0.38], ["O to 1 Si; C to 1 Si and 1 Ta", 0.48]], "structure_Å": "O1 0.00 0.00 1.12; C2 -0.44 -1.22 0.90; O3 -0.82 -1.78 2.04; H4 -1.17 -2.68 1.82; Si(s) 0.51 0.62 -0.43; Ta(s) -0.41 -2.07 -1.17"}, "run_times": ["a search for a fragment's poses with the learned potential PET-MAD (91 atoms): 453 s on 16 vCPUs (AMD EPYC).", "relaxations with a learned potential, and not DFT (91 atoms): 29 s on one shared H100.", "rev-vdW-DF2 relaxation of a slab, 6 runs (87 to 91 atoms): 36 to 687 s each on 16 vCPUs (AMD EPYC, Intel Xeon).", "rev-vdW-DF2 single point on a slab, with a search for lower electronic states, 3 runs (87 to 91 atoms): 24 to 374 s each on 16 vCPUs (AMD EPYC).", "r²SCAN+rVV10 single point on a slab, with a search for lower electronic states, 2 runs (87 to 91 atoms): 135 to 552 s each on 16 vCPUs (AMD EPYC, Intel Xeon).", "optB88-vdW single point on a slab, with a search for lower electronic states, 2 runs (87 to 91 atoms): 43 to 396 s each on 16 vCPUs (AMD EPYC, Intel Xeon).", "RPBE single point on a slab, with a search for lower electronic states, 2 runs (87 to 91 atoms): 48 to 186 s each on 16 vCPUs (AMD EPYC, Intel Xeon).", "rev-vdW-DF2 force constants of an adsorbate by finite differences in the DFT code (91 atoms): 466 s on 16 vCPUs (AMD EPYC)."]}